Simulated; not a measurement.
{"formula": "Sr3Cu3Ga", "space_group": "C2/m", "property": "orbital make-up of the electronic states", "method": {"name": "r²SCAN, with Löwdin's projections of the states", "program": "our DFT code", "known_error": "In our tests on 61 crystals, our DFT code and VASP agreed within 0.05 eV on a centre and 1 point on a share nine times in ten, but another choice of orbitals often changes a share by 10 to 60% of itself, and typically moves a centre by 0.1 eV, or by 0.3 for an early metal's d and 0.7 for a metal's p."}, "notes": ["Our DFT code projects the states on free atoms' orbitals, made orthogonal by Löwdin's method, and our own script averages over energy, so counts and shares are approximate.", "A shell's centre is the mean energy of the middle 80% of its filled states, over all its element's atoms, and its marks are the means around their 10% and 90% points. Its count includes its share of the bonds, so a formally empty shell has one too.", "Energies are from the Fermi level, and states are counted down to −12 eV, or −17 for Ga 4s and Ga 4p. A shell may have gaps between its marks, so its centre is a mean and needn't be a level. Weight in a distant band can pull a mark far out, and the centre too.", "Densities of states are of both spins, and are converged to about 5%, except beside narrow peaks and in dips. Those at the Fermi level are averaged over about 0.1 eV, so beside a steep edge they take in its tail.", "The rest of the states lies in shells that aren't named, such as most elements' outer s, or in no orbital, as between the atoms. Most metals' empty p shells aren't projected on, so their neighbours' counts and shares take in part of that weight.", "The empty d shell of Sr is projected on for the shares, and not for the counts.", "The d shell of Sr is wide enough to take in part of the neighbours' states, so its weight at the Fermi level can be too high."], "values": {"filled_shells": {"Cu 3d": {"electrons_per_atom": 9.8, "centre_eV": -3.0, "lower_mark_eV": -3.5, "upper_mark_eV": -2.4}, "Ga 4s": {"electrons_per_atom": 1.6, "centre_eV": -6.21, "lower_mark_eV": -7.9, "upper_mark_eV": -1.7}, "Ga 4p": {"electrons_per_atom": 3.2, "centre_eV": -2.08, "lower_mark_eV": -4.2, "upper_mark_eV": -0.3}}, "states_at_the_fermi_level_per_eV_per_atom": 0.56, "mean_states_per_eV_per_atom_in_ranges_from_the_fermi_level": {"−1.5 to 0 eV": 0.43, "−0.3 to 0 eV": 0.44, "0 to 0.3 eV": 0.62, "0 to 1.5 eV": 0.76}, "shares_at_the_fermi_level_percent": {"Sr 4d": 45, "Ga 4p": 23, "Cu 3d": 6, "Ga 4s": 1, "the rest": 25}, "states_at_the_fermi_level_per_eV_per_atom_of_its_element": {"Sr 4d": 0.58, "Cu 3d": 0.081, "Ga 4s": 0.041, "Ga 4p": 0.91}}, "structure": {"cell": {"a": 11.757, "b": 4.407, "c": 15.207, "beta": 110.5}, "sites": [["Sr", "4i", 0.0272, 0, 0.387], ["Sr", "4i", 0.1032, 0, 0.9224], ["Sr", "4i", 0.2441, 0, 0.2301], ["Cu", "4i", 0.301, 0, 0.464], ["Cu", "4i", 0.4158, 0, 0.9223], ["Cu", "4i", 0.4418, 0, 0.7669], ["Ga", "4i", 0.2559, 0, 0.6104]], "relaxed_in": "r²SCAN", "starting_structure": "a calculated one from the Alexandria database"}, "ground_state": {"method": "r²SCAN", "program": "our DFT code", "energy_above_hull_meV_per_atom": 57, "magnetic_order": "none"}, "notes_on_the_results": {"notes": ["Within 1.5 eV of the Fermi level the density of states, per eV and atom and averaged over about 0.1 eV, is highest (0.88) at +1.10 eV. Within 1.5 eV of the Fermi level it is lowest (0.32) at −1.30 eV."]}, "run_times": {"this_property": ["Our DFT code, r²SCAN single point with density of states, 2 runs (14 atoms, 9×9×9 k-mesh, 16×16×16 k-mesh for the density of states): 4.3 to 9.0 min each on 16 vCPUs.", "Of these, the runs added for the analysis of the shells (methods run: r²SCAN) used 2.4 vCPU-hours.", "Of these, the runs added for the analysis of the Fermi level (methods run: r²SCAN) used 69 vCPU-minutes.", "A calculation may also rest on runs that weren't added for it."]}}